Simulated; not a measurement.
{"formula": "Hf2TiAgN", "space_group": "P4/mmm", "property": "altermagnetism and spin splitting", "method": {"name": "r²SCAN", "program": "dft", "known_error": "Its classing of a given order agreed with a second analysis for all 137 antiferromagnets in our tests, so it is as sure as the calculated order and structure."}, "notes": ["The values leave out spin–orbit coupling.", "The remaining notes are on the crystal's structure and ground state.", "r²SCAN can give a metal moments that are too large, or that the real one lacks, and can choose the wrong order."], "values": {"is_altermagnet": false, "largest_spin_moment_within_a_sphere_μB": 0.42}, "structure": {"cell": {"a": 4.427, "c": 4.109}, "sites": [["Hf", "2e", 0, 0.5, 0.5], ["Ti", "1a", 0, 0, 0], ["Ag", "1c", 0.5, 0.5, 0], ["N", "1b", 0, 0, 0.5]], "relaxed_in": "r²SCAN", "starting_structure": "a calculated one from the Alexandria database"}, "ground_state": {"method": "r²SCAN", "program": "dft", "energy_above_hull_meV_per_atom": 75, "magnetic_order": "antiferromagnetic"}, "notes_on_the_results": {"notes": ["In the calculated order, spins are parallel out to 4.11 Å, and opposed in half of the Ti–Ti pairs at 4.43 Å and in half at 6.04 Å. The real crystal's pattern can be another.", "It isn't an altermagnet, since a translation takes one spin's atoms to the other's, which makes the two spins' bands the same at every k-point. None of the orders that were searched is one."]}}